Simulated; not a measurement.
{"material": "amorphous SiO₂/largely crystalline HfO₂ with an oxide layer of 50% Eu and 50% Zr", "family": "dipole layers between amorphous silica and largely crystalline hafnia", "design": {"dopant": "Zr", "codopant": "Eu", "share": 50}, "added_cations_1e14_per_cm2": {"Eu": 3.63, "Zr": 3.63}, "method": "Learned potentials made this structure. NEP89 quenched the two films, and PET-MAD relaxed them, and then, with every mass set to 25 u, melted the middle of the stack at 5000 K, held it at 3200 K for 4.5 ps, cooled it to 1400 K in 9 ps and then to 100 K, and relaxed it. r²SCAN in VASP at 420 eV (PAW, Γ point, dipole correction) then relaxed it for up to 12 steps, towards 0.12 eV/Å. Atoms tagged 0 stayed where the potentials put them, and those tagged 2 moved as one body. A threshold shift is the vacuum step of a blank, which is the same stack with a layer of HfO₂, less this stack's. The learned potential is poor for open 4f shells, so it melted Y in place of Eu, and only the DFT relaxation tells the two apart. There Eu is trivalent, with its 4f electrons held in the core, so their levels are left out of the gap. Our DFT code has no PAW file of Eu, Gd or Yb with 4f in the core, so VASP calculated these cells. The undoped ones are our DFT code's.", "check_against_measurements": "This method missed its check: for six elements, differences between mean shifts were 0.32 V off, where 0.25 was allowed and predicting no change gives 0.44. That supports a large change's direction, and not its size. The other quantities are unchecked. No measured shift was compared for Eu. No measured shift was compared for Zr.", "limits": "There is no silicon channel, gate metal or fixed charge, and the layer was put at the interface by hand. The potentials have no explicit long-range electrostatics. PET-MAD's energies favour large dipoles more than r²SCAN's do, so it probably exaggerates differences between layers. The slab's free faces can set its gap. The melt's height is fixed by an assumed volume for each oxide, which the added thickness mostly repeats.", "note": "This is one small glass. Its step scatters from glass to glass by 0.6 to 1.2 V, depending on the layer, so only the mean of many is a prediction. A state's shares are of its weight inside VASP's PAW spheres, and another division would give other shares.", "zero_of_the_shifts": "The blank only adds HfO₂ to HfO₂, which should shift nothing, yet its vacuum step lies 0.26 ± 0.05 V from that of the stack with no layer, for an unknown cause. So the zero of these shifts is unsure by about that much, and those from the blank were mostly more negative than the measured ones.", "threshold_shift_of_all_cells_V": {"mean": -0.274, "standard_error": 0.07, "cells": 127, "mean_from_the_stack_with_no_layer": -0.013}, "r2SCAN": {"vacuum_step_hafnia_less_silica_eV": -1.336, "slab_gap_eV": 4.236, "highest_filled_state_shares": {"O": 0.9, "Si": 0.0, "Hf": 0.02, "Eu": 0.06, "Zr": 0.01}, "lowest_empty_state_shares": {"O": 0.15, "Si": 0.0, "Hf": 0.84, "Eu": 0.0, "Zr": 0.0}, "threshold_shift_V": -0.272, "largest_force_left_eV_per_angstrom": 0.085, "dopants": {"Eu": {"effective_coordination_number": 5.3, "oxygen_bond_angstrom": 2.299, "share_of_its_oxygens_on_Si": 0.41, "share_of_its_oxygens_on_Hf": 0.47}, "Zr": {"effective_coordination_number": 5.4, "oxygen_bond_angstrom": 2.103, "share_of_its_oxygens_on_Si": 0.33, "share_of_its_oxygens_on_Hf": 0.71}}, "Si_O_Si_bridges": 42, "oxygens_on_one_Si": 12, "O_O_bonds": 0}, "structure_from_the_learned_potentials": {"cell_angstrom": [10.5, 10.5, 29.0], "elements": "O O O Si O Si O Si O O O Si Si O Si O Si O O Si O O O Si Si O O O Si Si O Si O Si O Si O Si O Si O O Si O Si O O O O Si O O O O O O O O O O Si O Si O Si O O O O O Si O Hf Hf O Hf O O O O O O Hf O Hf Hf O Hf O Hf O O O O O Hf Hf Hf O O Hf O Hf O O O O Hf Hf O O O Hf O O O Hf O O Hf O O O Hf O O O O O O Hf O Hf O O O Hf O O Hf O O Hf O O O Eu O O O Zr O O Eu Zr Zr O Eu O O Eu O O O Zr O", "tags": "1110100110100011111010010000001110010101011001001011010100111100100011102221121221221211112211121112121211212121221211222122212121112122121212211111111111111111111111", "positions_angstrom": [[2.661, 5.527, 9.812], [5.09, 3.957, 14.086], [4.619, 0.62, 9.752], [3.048, 6.274, 8.362], [5.87, 5.925, 9.799], [3.704, 4.766, 5.897], [3.866, 1.414, 7.408], [3.416, 1.247, 10.648], [1.442, 8.735, 14.779], [5.513, 8.206, 5.283], [7.992, 6.785, 11.013], [8.765, 9.824, 6.215], [5.03, 0.634, 8.224], [2.208, 0.648, 5.459], [0.858, 7.287, 15.087], [3.861, 0.861, 12.146], [5.672, 7.281, 8.902], [8.402, 9.253, 11.43], [8.836, 1.804, 9.608], [8.962, 6.721, 6.406], [5.476, 6.358, 13.86], [8.94, 5.704, 7.686], [10.147, 10.12, 5.371], [2.857, 4.482, 11.077], [7.987, 1.631, 8.202], [7.657, 6.452, 5.436], [0.04, 3.918, 8.843], [5.44, 9.821, 7.333], [5.764, 9.775, 5.726], [8.961, 4.293, 8.483], [10.24, 6.293, 14.349], [7.244, 8.232, 11.094], [0.772, 1.571, 8.666], [3.611, 1.467, 5.807], [2.461, 5.691, 5.294], [5.63, 8.092, 13.742], [8.666, 0.412, 7.405], [0.15, 1.876, 12.658], [1.766, 6.825, 7.541], [1.026, 0.012, 8.98], [6.324, 6.992, 7.48], [8.072, 4.424, 9.817], [5.425, 4.985, 12.894], [6.371, 1.542, 8.275], [6.106, 6.777, 5.874], [9.753, 0.578, 12.364], [8.414, 3.063, 7.553], [5.112, 5.533, 5.471], [2.224, 0.193, 10.138], [1.471, 6.856, 5.932], [6.451, 8.473, 9.676], [10.324, 9.872, 9.842], [4.819, 0.511, 5.131], [4.22, 4.992, 11.83], [8.879, 8.308, 6.811], [6.766, 4.734, 12.048], [3.632, 4.993, 7.518], [3.628, 3.132, 5.485], [1.765, 4.547, 12.302], [0.235, 2.618, 11.196], [9.954, 9.716, 11.445], [6.062, 8.228, 12.181], [1.202, 9.896, 5.877], [1.726, 8.403, 5.398], [7.177, 5.445, 10.651], [1.096, 9.805, 7.482], [4.09, 7.516, 8.561], [7.354, 10.024, 5.398], [10.064, 2.864, 13.873], [3.113, 2.883, 10.576], [10.358, 2.473, 9.64], [10.402, 6.494, 5.665], [4.106, 9.321, 23.435], [9.363, 9.316, 23.448], [5.252, 0.568, 23.869], [3.112, 9.287, 19.66], [1.685, 4.026, 20.167], [0.326, 2.316, 22.051], [9.487, 0.64, 19.791], [5.578, 5.82, 22.05], [5.249, 4.071, 23.865], [4.579, 4.554, 16.993], [4.102, 5.818, 23.435], [8.108, 2.316, 21.864], [5.659, 0.594, 18.678], [1.444, 0.568, 22.333], [6.97, 4.026, 20.241], [0.38, 7.578, 18.527], [1.743, 0.494, 20.084], [8.183, 5.824, 19.764], [0.329, 9.318, 22.052], [8.104, 5.82, 21.864], [1.794, 9.234, 18.049], [10.199, 0.621, 16.307], [1.585, 2.332, 18.222], [1.438, 7.567, 22.329], [5.667, 3.869, 18.487], [2.985, 2.25, 19.703], [6.958, 7.681, 20.068], [2.812, 0.573, 23.808], [9.078, 2.404, 15.872], [0.006, 7.562, 23.863], [2.997, 5.821, 19.774], [5.248, 7.568, 23.866], [6.606, 5.724, 18.42], [7.036, 9.536, 18.069], [8.067, 0.568, 23.826], [5.922, 7.636, 17.97], [4.103, 2.318, 23.437], [6.979, 0.518, 20.245], [2.851, 5.815, 21.846], [2.143, 6.268, 15.09], [1.44, 4.066, 22.33], [2.857, 9.329, 21.848], [7.666, 1.123, 15.691], [5.584, 9.321, 22.056], [8.369, 2.37, 19.746], [4.22, 7.37, 19.366], [2.809, 4.069, 23.804], [9.36, 2.314, 23.447], [0.324, 5.815, 22.047], [9.48, 7.526, 19.999], [8.063, 7.569, 23.821], [6.694, 4.069, 22.346], [0.005, 4.065, 23.865], [7.655, 7.343, 16.716], [2.856, 2.316, 21.847], [4.509, 9.508, 17.999], [2.809, 7.57, 23.798], [0.043, 7.447, 16.477], [8.34, 9.313, 19.745], [9.538, 2.48, 17.95], [9.358, 5.814, 23.446], [4.632, 7.209, 16.462], [8.062, 4.067, 23.82], [8.112, 9.326, 21.865], [0.418, 4.078, 18.383], [0.01, 0.565, 23.868], [1.741, 7.631, 20.19], [6.698, 0.569, 22.35], [4.249, 0.473, 20.106], [5.583, 2.318, 22.057], [6.693, 7.569, 22.347], [6.927, 2.259, 18.322], [9.516, 5.798, 18.138], [3.398, 0.395, 15.082], [8.262, 9.594, 16.085], [4.189, 4.168, 19.807], [6.708, 8.769, 14.695], [0.122, 4.26, 16.224], [0.991, 4.487, 14.247], [4.416, 2.144, 18.237], [1.643, 5.84, 18.277], [3.338, 9.083, 16.086], [0.339, 0.584, 18.203], [4.065, 5.423, 15.42], [2.662, 3.81, 14.98], [3.66, 2.118, 13.997], [4.089, 8.54, 13.923], [0.634, 8.894, 12.119], [2.382, 9.776, 13.033], [1.607, 1.459, 13.191], [7.98, 4.165, 15.936], [9.488, 4.093, 19.906], [8.904, 5.857, 16.169], [9.666, 9.252, 18.161]]}, "structure_after_r2SCAN": {"cell_angstrom": [10.5, 10.5, 29.0], "elements": "O O O Si O Si O Si O O O Si Si O Si O Si O O Si O O O Si Si O O O Si Si O Si O Si O Si O Si O Si O O Si O Si O O O O Si O O O O O O O O O O Si O Si O Si O O O O O Si O Hf Hf O Hf O O O O O O Hf O Hf Hf O Hf O Hf O O O O O Hf Hf Hf O O Hf O Hf O O O O Hf Hf O O O Hf O O O Hf O O Hf O O O Hf O O O O O O Hf O Hf O O O Hf O O Hf O O Hf O O O Eu O O O Zr O O Eu Zr Zr O Eu O O Eu O O O Zr O", "tags": "1110100110100011111010010000001110010101011001001011010100111100100011102221121221221211112211121112121211212121221211222122212121112122121212211111111111111111111111", "positions_angstrom": [[2.644, 5.521, 9.792], [5.071, 3.859, 14.027], [4.568, 0.574, 9.731], [3.048, 6.274, 8.362], [5.86, 5.909, 9.788], [3.704, 4.766, 5.897], [3.866, 1.414, 7.408], [3.359, 1.198, 10.616], [1.156, 8.612, 14.59], [5.513, 8.206, 5.283], [7.944, 6.793, 11.026], [8.765, 9.824, 6.215], [5.03, 0.634, 8.224], [2.208, 0.648, 5.459], [0.663, 7.131, 14.891], [3.798, 0.792, 12.104], [5.661, 7.263, 8.889], [8.272, 9.29, 11.384], [8.827, 1.801, 9.606], [8.962, 6.721, 6.406], [5.356, 6.263, 13.742], [8.94, 5.704, 7.686], [10.147, 10.12, 5.371], [2.803, 4.413, 11.004], [7.987, 1.631, 8.202], [7.657, 6.452, 5.436], [0.04, 3.918, 8.843], [5.44, 9.821, 7.333], [5.764, 9.775, 5.726], [8.961, 4.293, 8.483], [10.07, 6.104, 14.168], [7.157, 8.222, 11.059], [0.768, 1.551, 8.654], [3.611, 1.467, 5.807], [2.461, 5.691, 5.294], [5.419, 7.977, 13.613], [8.666, 0.412, 7.405], [0.11, 1.776, 12.598], [1.766, 6.825, 7.541], [0.976, -0.016, 8.964], [6.324, 6.992, 7.48], [8.087, 4.431, 9.822], [5.381, 4.872, 12.822], [6.371, 1.542, 8.275], [6.106, 6.777, 5.874], [9.827, 0.41, 12.318], [8.414, 3.063, 7.553], [5.112, 5.533, 5.471], [2.15, 0.12, 10.155], [1.471, 6.856, 5.932], [6.426, 8.478, 9.624], [10.227, 9.845, 9.751], [4.819, 0.511, 5.131], [4.192, 4.832, 11.753], [8.879, 8.308, 6.811], [6.756, 4.682, 12.02], [3.632, 4.993, 7.518], [3.628, 3.132, 5.485], [1.689, 4.495, 12.198], [0.212, 2.542, 11.168], [9.862, 9.586, 11.333], [5.928, 8.17, 12.085], [1.202, 9.896, 5.877], [1.726, 8.403, 5.398], [7.167, 5.433, 10.644], [1.096, 9.805, 7.482], [4.09, 7.516, 8.561], [7.354, 10.024, 5.398], [9.922, 2.735, 13.758], [3.03, 2.817, 10.486], [10.353, 2.46, 9.612], [10.402, 6.494, 5.665], [3.948, 9.09, 23.209], [9.205, 9.085, 23.221], [5.094, 0.337, 23.643], [2.962, 9.051, 19.476], [1.522, 3.808, 19.961], [0.168, 2.085, 21.825], [9.304, 0.429, 19.59], [5.42, 5.589, 21.824], [5.091, 3.84, 23.638], [4.436, 4.328, 16.817], [3.944, 5.586, 23.208], [7.95, 2.085, 21.638], [5.493, 0.367, 18.497], [1.286, 0.337, 22.107], [6.81, 3.791, 20.03], [0.216, 7.357, 18.35], [1.575, 0.28, 19.872], [8.03, 5.598, 19.558], [0.171, 9.087, 21.826], [7.946, 5.588, 21.638], [1.636, 8.994, 17.893], [10.1, 0.468, 16.118], [1.444, 2.134, 18.022], [1.28, 7.336, 22.103], [5.515, 3.641, 18.297], [2.831, 2.035, 19.491], [6.797, 7.47, 19.852], [2.654, 0.342, 23.582], [8.969, 2.224, 15.706], [-0.152, 7.331, 23.636], [2.838, 5.592, 19.567], [5.09, 7.337, 23.64], [6.443, 5.501, 18.25], [6.894, 9.333, 17.881], [7.909, 0.337, 23.6], [5.798, 7.429, 17.816], [3.945, 2.086, 23.211], [6.808, 0.284, 20.043], [2.693, 5.583, 21.62], [1.996, 6.172, 14.924], [1.282, 3.835, 22.104], [2.699, 9.098, 21.621], [7.56, 0.968, 15.476], [5.426, 9.09, 21.83], [8.205, 2.16, 19.539], [4.05, 7.133, 19.192], [2.651, 3.838, 23.577], [9.202, 2.082, 23.221], [0.166, 5.584, 21.821], [9.304, 7.309, 19.797], [7.905, 7.338, 23.594], [6.536, 3.838, 22.12], [-0.153, 3.834, 23.639], [7.498, 7.116, 16.541], [2.698, 2.085, 21.62], [4.374, 9.248, 17.875], [2.651, 7.339, 23.572], [-0.112, 7.229, 16.313], [8.187, 9.105, 19.539], [9.397, 2.276, 17.781], [9.2, 5.583, 23.22], [4.501, 6.988, 16.333], [7.904, 3.836, 23.594], [7.954, 9.095, 21.638], [0.262, 3.871, 18.203], [-0.148, 0.334, 23.641], [1.575, 7.393, 19.991], [6.54, 0.338, 22.124], [4.071, 0.261, 19.905], [5.425, 2.087, 21.83], [6.535, 7.338, 22.121], [6.768, 2.025, 18.128], [9.37, 5.584, 17.967], [3.28, 0.17, 15.053], [8.154, 9.403, 15.886], [4.02, 3.943, 19.59], [6.416, 8.684, 14.623], [-0.01, 4.073, 16.065], [0.883, 4.344, 14.107], [4.265, 1.919, 18.05], [1.484, 5.623, 18.082], [3.11, 8.803, 15.967], [0.188, 0.388, 18.034], [3.94, 5.283, 15.282], [2.559, 3.71, 14.85], [3.68, 1.944, 14.032], [3.852, 8.338, 13.719], [0.476, 8.621, 11.913], [2.197, 9.658, 12.861], [1.567, 1.442, 13.173], [7.846, 3.949, 15.82], [9.322, 3.878, 19.716], [8.754, 5.648, 15.995], [9.53, 9.044, 17.981]]}, "run_times": ["melt and quench of 2 cells with the learned potential PET-MAD, 64 runs (166 atoms): 3,130 to 5,239 s each on 4 vCPUs (AMD EPYC, Intel Xeon).", "r²SCAN relaxation in VASP, 128 runs (166 atoms): 823 to 12,157 s each on 16 vCPUs (AMD EPYC, Intel Xeon).", "HSE06 single point in VASP, 4 runs (166 atoms): 1,653 to 2,322 s each on 16 vCPUs (AMD EPYC, Intel Xeon)."]}